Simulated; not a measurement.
{"formula": "RhTe6I3", "space_group": "R-3c", "property": "refractive index and optical absorption", "method": {"name": "r²SCAN+rVV10 by independent particles, moved to HSE06's gap, without excitons, local fields, phonons or spin–orbit coupling", "program": "dft", "known_error": "In our tests on 54 crystals with direct gaps over 1.2 eV, it missed the refractive index measured below the gap by 3% on average, while Abbe numbers were about a quarter too high, and absorption near the edge was often only half the measured."}, "notes": ["Local fields would lower the index and the absorption most for light polarised perpendicular to its chains.", "The onsets share the error of HSE06's gap. In our tests on 13 compounds of Ru, Rh or Os without moments, to which it gave under 2.3 eV, HSE06's gap was always wider than the measured one, by 0.35 eV on average.", "Coordinates of k are in the reciprocal axes of the conventional cell.", "The remaining notes are on the crystal's structure and ground state.", "Without spin–orbit coupling, a narrow gap in r²SCAN+rVV10 of a compound of Sb, Te, Hg or Tl can be too wide as well as too narrow.", "With spin–orbit coupling a gap in r²SCAN+rVV10 is usually too narrow, so it needn't be nearer the real one than the gap without."], "caution": "Some of these results are doubtful; see the notes after them.", "structure": {"cell": {"a": 15.436, "c": 9.989}, "sites": [["Rh", "6a", 0, 0, 0.25], ["Te", "36f", 0.0679, 0.1635, 0.095], ["I", "18e", 0.7319, 0, 0.25]], "relaxed_in": "r²SCAN+rVV10", "starting_structure": "a calculated one from the Materials Project"}, "values": {"refractive_index_at_long_wavelengths": 3.73, "electronic_permittivity": 13.9, "refractive_index_at_589_nm": 4.46, "refractive_index_at_589_nm_by_polarisation": {"across c": 4.32, "along c": 4.73}, "birefringence_at_long_wavelengths": 0.426, "birefringence_at_589_nm": 0.409, "abbe_number": null, "onset_of_direct_absorption_at_1_per_μm_eV": 1.43, "onset_above_band_gap_eV": 0.01, "onset_of_direct_absorption_at_10_per_μm_eV": 1.67, "direct_absorption_at_589_nm_per_μm": 30, "efficiency_of_an_ideal_solar_cell_0.5_μm_thick_by_direct_absorption_percent": 32.5}, "ground_state": {"method": "r²SCAN+rVV10", "program": "dft", "energy_above_hull_meV_per_atom": 0, "magnetic_order": "none"}, "notes_on_the_results": {"notes": ["Every transition is moved up by 0.32 eV, which makes the least direct gap 1.43 eV, as in HSE06. That is also its band gap.", "The transition across r²SCAN+rVV10's least direct gap, at the zone-boundary point k = (0.5, 0.5, 0), is allowed: its Kane energy 2|p|²/m is 2.43 eV, as a mean over polarisations (1.1 across c and 5.1 along c).", "The polarisations' onsets lie close together: their spread, from where one reaches 1 per μm to where all do, is 0.03 eV.", "Up to 8 eV, the mean ε₂, smoothed by 0.1 eV, has a peak of 25 at 2.8 eV.", "Light of 589 nm lies above the direct gap, so the index there is the real part of a complex one, which we haven't tested and which can change fast with the wavelength. The mean index rises by 0.0371 from 656 to 486 nm, for an Abbe number of 93.5, which doesn't count, since the crystal absorbs at or near those wavelengths.", "Sunlight (AM1.5G) offers 31.7 mA/cm² above the band gap of 1.43 eV, of which a film 500 nm thick on a mirror, with no reflection at its front, absorbs 31.2. With only the radiative loss of a perfect absorber with that gap, a film's efficiency would be 32.5%.", "Spin–orbit coupling, which is left out, narrows the least direct gap by 0.12 eV, and may move the onsets by as much.", "The remaining notes are on the crystal's structure and ground state.", "The ground state's band edges weren't searched for again with spin–orbit coupling, so its gap with that may be too wide."]}, "run_times": {"this_property": ["HSE06 single point with band energies (20 atoms, 3×3×3 k-mesh, bands at 5 k-points): 65 s on 32 vCPUs (AMD EPYC).", "r²SCAN+rVV10 single point with independent-particle optics (20 atoms, 3×3×3 k-mesh, 291 bands, k·p interpolation between the k-points): 4.3 min on 4 vCPUs (AMD EPYC).", "r²SCAN+rVV10 single point with independent-particle optics (20 atoms, 3×3×3 k-mesh, 1 k-point for the optics, 44 empty bands): 58 s on 4 vCPUs (AMD EPYC).", "Together these used 56 vCPU-minutes."]}}